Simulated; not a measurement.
{"material": "amorphous Ta₂Zr₂O₉ on InAlAs₂", "family": "amorphous insulators on silicon, germanium and other cubic channels", "design": {"channel": "InAlAs2", "host": "Ta", "guest": "Zr", "share": 0.5, "nitrogen": 0}, "what": "one periodic stack of amorphous Ta₂Zr₂O₉ and InAlAs₂(001), with two interfaces", "formula": "Al24In24Ta20Zr20As40O102", "method": "A stack is periodic, with two abrupt interfaces on InAlAs₂(001), and has no native oxide, interlayer, hydrogen or fixed charge. Both of the channel's faces end in Al and In. The insulator has just enough extra anions to take the electrons of the faces' cut bonds. The channel is an unstrained, ordered cell of eight atoms, and not a random alloy. The insulator was melted and quenched between the faces by the learned potential PET-MAD, with every mass set to 25 u, under restraints that keep the channel whole, its back bonds free of anions, the anions apart and the film unpolarised. Then r²SCAN relaxed it for up to about eight steps at one k-point, with the channel's inner planes held, and lined up the two sides by the potentials at their atoms. The insulator's edges are medians over 6 cells of the glass alone, which PET-MAD quenched and r²SCAN relaxed. They are from PBE0 with 1/ε∞ of exact exchange, in one snapshot of PET-MAD's zero-point and 300 K vibrations. The channel's edges are HSE06's at r²SCAN's lattice, with the valence edge raised as spin–orbit coupling raises r²SCAN's. The code is our DFT code, but for the channel's lattice and spin–orbit shift and the glass's ε∞, which are VASP's.", "check_against_measurements": {"summary": "This method failed its check, against internal photoemission from one group on 12 channels and photoemission from seven groups on silicon. Between channels, a change in the insulator's conduction edge over the channel's valence edge was 0.68 eV off (root mean square), where 0.5 was allowed and predicting no change gives 0.70. A change of insulator was 0.69 eV off for electrons, against 0.64, and 0.87 for holes, against 0.92. Without silica, both were about twice as far off as predicting no change. Against internal photoemission, the conduction edges of insulators other than silica lay 0.5 eV too low on silicon, on average, and 0.5 eV too high on germanium. Barriers for holes were 0.7 eV too high on average, and Al₂O₃'s and HfO₂'s on silicon 0.9 to 2.3 eV too high. Nine of the alloy channels weren't compared, SiGe among them. The channel's gap, which the barrier for electrons subtracts, is unchecked, as are the density, the permittivity and the bonds.", "properties": {}}, "caveats": ["The potential feels no long-range field, and it sets where the ions near the interface end up, and so the interface's dipole. Melting eight pairs again in r²SCAN moved their mean barriers by up to 0.7 eV, and the standard errors leave that out.", "A stack has a gap if r²SCAN gives it over 0.3 eV at its one k-point. The others are averaged in, and the mean is unsound if they are the majority.", "By our own rule, a cell is partly crystallised if its cations' strongest Bragg peak is over half a perfect crystal's. Glassy ones have 0.15 to 0.4 of it, and some lie between.", "The hybrid's gaps of these glasses can miss those of real films by about 2 eV either way. Silica's is 9.9 eV against a measured 8.9 (Afanas'ev and Stesmans, 2000)."], "this_stack": {"electron_barrier_ev": 0.854, "hole_barrier_ev": 3.336, "r2scan_gap_at_one_k_point_ev": 1.862}, "mean_of_all_stacks": {"electron_barrier_ev": 1.15, "hole_barrier_ev": 3.04, "percent_with_a_gap": 100.0}, "partly_crystallised": false, "strongest_bragg_peak_of_the_cations": 0.207, "mean_atom_of_the_channel_faces": {"bonds_to_insulator_anions": 2.312, "bonds_to_insulator_cations": 0.125, "bonds_along_the_face": 0.0, "share_with_under_four_bonds": 0.125}, "largest_force_left_ev_angstrom": 0.025, "quench_ps": 13.8, "structure_from_learned_potential": {"lattice_angstrom": [[11.771, 0.0, 0.0], [0.0, 11.771, 0.0], [0.0, 0.0, 31.369]], "sites_fractional": [["Al", 0.9995, 0.0175, 0.4751], ["In", 0.2086, 0.2257, 0.4784], ["Al", 0.9748, 0.4841, 0.4679], ["In", 0.266, 0.7799, 0.4554], ["Al", 0.4723, 0.979, 0.4713], ["In", 0.7562, 0.2985, 0.4648], ["Al", 0.4954, 0.549, 0.4817], ["In", 0.7334, 0.7287, 0.4628], ["As", 0.1096, 0.3682, 0.4244], ["As", 0.3788, 0.1288, 0.4259], ["As", 0.1067, 0.8948, 0.4209], ["As", 0.3862, 0.6238, 0.4203], ["As", 0.5987, 0.3896, 0.42], ["As", 0.8751, 0.13, 0.4267], ["As", 0.6075, 0.8748, 0.4225], ["As", 0.8872, 0.6252, 0.4188], ["Al", 0.9957, 0.2453, 0.3766], ["In", 0.2552, 0.008, 0.3745], ["Al", 0.0014, 0.7546, 0.3752], ["In", 0.2469, 0.4928, 0.3764], ["Al", 0.4998, 0.248, 0.377], ["In", 0.7493, 0.0005, 0.377], ["Al", 0.5009, 0.7494, 0.3742], ["In", 0.7467, 0.4965, 0.3743], ["As", 0.1142, 0.125, 0.3283], ["As", 0.3858, 0.375, 0.3283], ["As", 0.1142, 0.625, 0.3283], ["As", 0.3858, 0.875, 0.3283], ["As", 0.6142, 0.125, 0.3283], ["As", 0.8858, 0.375, 0.3283], ["As", 0.6142, 0.625, 0.3283], ["As", 0.8858, 0.875, 0.3283], ["Al", 0.0, 0.0, 0.2814], ["In", 0.25, 0.25, 0.2814], ["Al", 0.0, 0.5, 0.2814], ["In", 0.25, 0.75, 0.2814], ["Al", 0.5, 0.0, 0.2814], ["In", 0.75, 0.25, 0.2814], ["Al", 0.5, 0.5, 0.2814], ["In", 0.75, 0.75, 0.2814], ["As", 0.1142, 0.375, 0.2345], ["As", 0.3858, 0.125, 0.2345], ["As", 0.1142, 0.875, 0.2345], ["As", 0.3858, 0.625, 0.2345], ["As", 0.6142, 0.375, 0.2345], ["As", 0.8858, 0.125, 0.2345], ["As", 0.6142, 0.875, 0.2345], ["As", 0.8858, 0.625, 0.2345], ["Al", 0.0, 0.25, 0.1876], ["In", 0.25, 0.0, 0.1876], ["Al", 0.0, 0.75, 0.1876], ["In", 0.25, 0.5, 0.1876], ["Al", 0.5, 0.25, 0.1876], ["In", 0.75, 0.0, 0.1876], ["Al", 0.5, 0.75, 0.1876], ["In", 0.75, 0.5, 0.1876], ["As", 0.1142, 0.125, 0.1407], ["As", 0.3858, 0.375, 0.1407], ["As", 0.1142, 0.625, 0.1407], ["As", 0.3858, 0.875, 0.1407], ["As", 0.6142, 0.125, 0.1407], ["As", 0.8858, 0.375, 0.1407], ["As", 0.6142, 0.625, 0.1407], ["As", 0.8858, 0.875, 0.1407], ["Al", 0.9985, 0.008, 0.0937], ["In", 0.2557, 0.2436, 0.0918], ["Al", 0.9937, 0.5088, 0.0943], ["In", 0.2537, 0.7473, 0.0942], ["Al", 0.4983, 0.004, 0.0927], ["In", 0.7426, 0.2594, 0.0931], ["Al", 0.4976, 0.5003, 0.0906], ["In", 0.7423, 0.7571, 0.0929], ["As", 0.1058, 0.3784, 0.0496], ["As", 0.3983, 0.1322, 0.0418], ["As", 0.1182, 0.8801, 0.0499], ["As", 0.3897, 0.6371, 0.042], ["As", 0.6018, 0.3669, 0.0428], ["As", 0.8858, 0.1403, 0.0461], ["As", 0.5972, 0.8701, 0.0466], ["As", 0.8828, 0.6341, 0.0457], ["Al", 0.9645, 0.2965, 0.0], ["In", 0.28, 0.9722, 0.0036], ["Al", 0.9764, 0.7858, 0.004], ["In", 0.233, 0.5138, 0.0068], ["Al", 0.5082, 0.2537, 0.971], ["In", 0.7433, 0.998, 0.0101], ["Al", 0.4913, 0.7475, 0.9772], ["In", 0.7305, 0.5107, 0.004], ["Ta", 0.9452, 0.4184, 0.9231], ["O", 0.7496, 0.7715, 0.5293], ["O", 0.585, 0.8221, 0.9342], ["O", 0.5964, 0.0573, 0.8775], ["O", 0.0687, 0.5481, 0.5938], ["O", 0.9407, 0.8878, 0.8919], ["O", 0.8804, 0.3935, 0.4903], ["O", 0.6822, 0.4052, 0.7206], ["O", 0.7866, 0.5767, 0.5774], ["O", 0.1467, 0.3159, 0.5404], ["O", 0.2993, 0.3305, 0.9022], ["Ta", 0.1255, 0.2943, 0.7434], ["Ta", 0.3443, 0.5222, 0.7746], ["O", 0.7943, 0.0763, 0.8499], ["O", 0.505, 0.1734, 0.5784], ["O", 0.5718, 0.4623, 0.5753], ["O", 0.0167, 0.356, 0.7098], ["O", 0.0332, 0.3014, 0.9498], ["Zr", 0.6424, 0.1244, 0.8146], ["O", 0.7653, 0.0026, 0.5354], ["Zr", 0.5807, 0.7711, 0.8087], ["O", 0.035, 0.9998, 0.8303], ["O", 0.5451, 0.744, 0.5906], ["O", 0.4326, 0.3861, 0.9712], ["O", 0.645, 0.0548, 0.9564], ["O", 0.3942, 0.8658, 0.4925], ["O", 0.5364, 0.9365, 0.6423], ["Zr", 0.8738, 0.9342, 0.8341], ["O", 0.7024, 0.0878, 0.6092], ["O", 0.2717, 0.7534, 0.6931], ["Ta", 0.8491, 0.0943, 0.6359], ["O", 0.0173, 0.1382, 0.6524], ["O", 0.1676, 0.9247, 0.6361], ["O", 0.2438, 0.5315, 0.5501], ["Zr", 0.3837, 0.7774, 0.552], ["O", 0.0862, 0.3308, 0.6165], ["O", 0.6895, 0.9112, 0.7971], ["O", 0.6237, 0.2805, 0.9353], ["O", 0.8946, 0.2313, 0.5951], ["O", 0.4633, 0.6284, 0.9369], ["O", 0.9916, 0.5628, 0.9432], ["Ta", 0.0715, 0.9916, 0.7732], ["O", 0.9862, 0.744, 0.5655], ["O", 0.069, 0.4146, 0.8798], ["O", 0.1664, 0.983, 0.7172], ["Zr", 0.9341, 0.3371, 0.6522], ["Ta", 0.4838, 0.0531, 0.6753], ["O", 0.8781, 0.0952, 0.9351], ["Ta", 0.1749, 0.7726, 0.646], ["O", 0.934, 0.5674, 0.7851], ["O", 0.2494, 0.7206, 0.5969], ["O", 0.0671, 0.1493, 0.7579], ["Zr", 0.2692, 0.1502, 0.9136], ["O", 0.424, 0.1446, 0.9445], ["Ta", 0.1186, 0.6447, 0.5464], ["O", 0.048, 0.7903, 0.9545], ["O", 0.418, 0.8371, 0.7824], ["Zr", 0.1732, 0.0835, 0.6625], ["O", 0.6709, 0.8437, 0.7072], ["O", 0.633, 0.665, 0.9841], ["Zr", 0.0642, 0.6783, 0.7981], ["O", 0.8929, 0.7537, 0.8258], ["Ta", 0.6712, 0.6832, 0.9238], ["O", 0.2617, 0.4018, 0.7403], ["Zr", 0.6421, 0.6296, 0.5553], ["O", 0.5476, 0.0318, 0.5145], ["O", 0.8939, 0.9073, 0.9902], ["Zr", 0.6062, 0.5547, 0.7306], ["O", 0.4788, 0.6149, 0.7818], ["O", 0.9135, 0.9494, 0.7662], ["O", 0.4784, 0.0676, 0.8024], ["O", 0.5084, 0.2406, 0.6871], ["O", 0.2252, 0.6239, 0.7731], ["Ta", 0.1924, 0.3499, 0.8545], ["O", 0.394, 0.9794, 0.7135], ["Zr", 0.9799, 0.7004, 0.9037], ["Ta", 0.3504, 0.1008, 0.5757], ["O", 0.8641, 0.3959, 0.9806], ["O", 0.7917, 0.7842, 0.6156], ["O", 0.4902, 0.8609, 0.8564], ["Zr", 0.7535, 0.9681, 0.7335], ["O", 0.0641, 0.1209, 0.5077], ["O", 0.1012, 0.686, 0.8567], ["Zr", 0.9918, 0.9752, 0.9424], ["O", 0.5745, 0.2512, 0.7719], ["O", 0.8189, 0.3353, 0.8982], ["O", 0.4006, 0.877, 0.968], ["O", 0.11, 0.8225, 0.7673], ["Ta", 0.8652, 0.8709, 0.5548], ["O", 0.0312, 0.7179, 0.6554], ["Ta", 0.6503, 0.1032, 0.5504], ["O", 0.1838, 0.1919, 0.8588], ["Zr", 0.0495, 0.1953, 0.5696], ["O", 0.6555, 0.2552, 0.8539], ["O", 0.117, 0.3516, 0.7988], ["O", 0.1899, 0.1198, 0.594], ["O", 0.9193, 0.9917, 0.5932], ["O", 0.1611, 0.052, 0.9477], ["O", 0.885, 0.4917, 0.6506], ["O", 0.2495, 0.5287, 0.9411], ["Ta", 0.3878, 0.9624, 0.8265], ["O", 0.2454, 0.9755, 0.7962], ["Ta", 0.6585, 0.3992, 0.883], ["O", 0.3563, 0.117, 0.6425], ["O", 0.4632, 0.408, 0.5006], ["O", 0.7098, 0.475, 0.8329], ["O", 0.8861, 0.5613, 0.873], ["Ta", 0.6567, 0.2435, 0.7231], ["O", 0.313, 0.4461, 0.8253], ["O", 0.6655, 0.6971, 0.8584], ["O", 0.4473, 0.4727, 0.7231], ["O", 0.8157, 0.7292, 0.9288], ["O", 0.2232, 0.7491, 0.5198], ["O", 0.5022, 0.4428, 0.8815], ["Ta", 0.5052, 0.3405, 0.551], ["O", 0.3483, 0.0186, 0.8829], ["O", 0.6963, 0.6555, 0.7752], ["O", 0.6549, 0.2534, 0.5271], ["Zr", 0.2832, 0.8631, 0.7416], ["O", 0.6945, 0.5171, 0.9256], ["O", 0.3547, 0.3286, 0.5744], ["O", 0.4547, 0.6432, 0.5245], ["Ta", 0.3967, 0.4833, 0.9272], ["Ta", 0.8116, 0.6028, 0.8214], ["O", 0.948, 0.9057, 0.5063], ["O", 0.2905, 0.4254, 0.6423], ["O", 0.8032, 0.2303, 0.6741], ["Zr", 0.5093, 0.9774, 0.9229], ["Zr", 0.9105, 0.63, 0.6154], ["O", 0.6124, 0.6385, 0.6775], ["Zr", 0.7294, 0.1511, 0.9092], ["O", 0.7513, 0.1387, 0.7609], ["O", 0.6405, 0.5892, 0.4907], ["Zr", 0.6406, 0.7894, 0.6475], ["O", 0.0512, 0.5783, 0.5003], ["O", 0.8453, 0.991, 0.6801], ["O", 0.3722, 0.9476, 0.5738], ["Zr", 0.3625, 0.3447, 0.6892], ["Ta", 0.2104, 0.4119, 0.5871], ["O", 0.3174, 0.1414, 0.5209], ["O", 0.6276, 0.0756, 0.7039], ["O", 0.2318, 0.2239, 0.701]]}, "structure_after_r2scan": {"lattice_angstrom": [[11.771, 0.0, 0.0], [0.0, 11.771, 0.0], [0.0, 0.0, 31.369]], "sites_fractional": [["Al", 0.004, 0.0152, 0.4702], ["In", 0.2158, 0.2192, 0.4776], ["Al", 0.9752, 0.4731, 0.4676], ["In", 0.2645, 0.7732, 0.4561], ["Al", 0.4754, 0.9657, 0.4725], ["In", 0.7564, 0.2916, 0.4662], ["Al", 0.4974, 0.5378, 0.4822], ["In", 0.7313, 0.7192, 0.4638], ["As", 0.1128, 0.3618, 0.4245], ["As", 0.3852, 0.1245, 0.4279], ["As", 0.1115, 0.8905, 0.4191], ["As", 0.3863, 0.6192, 0.4213], ["As", 0.5999, 0.3867, 0.4218], ["As", 0.8736, 0.1283, 0.4255], ["As", 0.6092, 0.8675, 0.423], ["As", 0.8887, 0.6212, 0.4203], ["Al", 0.9955, 0.2445, 0.376], ["In", 0.2581, 0.0094, 0.3744], ["Al", 0.0004, 0.7522, 0.3749], ["In", 0.2458, 0.4917, 0.3764], ["Al", 0.5002, 0.248, 0.3771], ["In", 0.7471, 0.9977, 0.3766], ["Al", 0.4981, 0.7461, 0.3742], ["In", 0.7457, 0.4958, 0.3747], ["As", 0.1142, 0.125, 0.3283], ["As", 0.3858, 0.375, 0.3283], ["As", 0.1142, 0.625, 0.3283], ["As", 0.3858, 0.875, 0.3283], ["As", 0.6142, 0.125, 0.3283], ["As", 0.8858, 0.375, 0.3283], ["As", 0.6142, 0.625, 0.3283], ["As", 0.8858, 0.875, 0.3283], ["Al", 0.0, 0.0, 0.2814], ["In", 0.25, 0.25, 0.2814], ["Al", 0.0, 0.5, 0.2814], ["In", 0.25, 0.75, 0.2814], ["Al", 0.5, 0.0, 0.2814], ["In", 0.75, 0.25, 0.2814], ["Al", 0.5, 0.5, 0.2814], ["In", 0.75, 0.75, 0.2814], ["As", 0.1142, 0.375, 0.2345], ["As", 0.3858, 0.125, 0.2345], ["As", 0.1142, 0.875, 0.2345], ["As", 0.3858, 0.625, 0.2345], ["As", 0.6142, 0.375, 0.2345], ["As", 0.8858, 0.125, 0.2345], ["As", 0.6142, 0.875, 0.2345], ["As", 0.8858, 0.625, 0.2345], ["Al", 0.0, 0.25, 0.1876], ["In", 0.25, 0.0, 0.1876], ["Al", 0.0, 0.75, 0.1876], ["In", 0.25, 0.5, 0.1876], ["Al", 0.5, 0.25, 0.1876], ["In", 0.75, 0.0, 0.1876], ["Al", 0.5, 0.75, 0.1876], ["In", 0.75, 0.5, 0.1876], ["As", 0.1142, 0.125, 0.1407], ["As", 0.3858, 0.375, 0.1407], ["As", 0.1142, 0.625, 0.1407], ["As", 0.3858, 0.875, 0.1407], ["As", 0.6142, 0.125, 0.1407], ["As", 0.8858, 0.375, 0.1407], ["As", 0.6142, 0.625, 0.1407], ["As", 0.8858, 0.875, 0.1407], ["Al", 0.0003, 0.0048, 0.094], ["In", 0.2588, 0.2413, 0.0922], ["Al", 0.9967, 0.5051, 0.095], ["In", 0.2561, 0.7445, 0.0948], ["Al", 0.5019, 0.0001, 0.0925], ["In", 0.7439, 0.257, 0.0937], ["Al", 0.4987, 0.4975, 0.0908], ["In", 0.7452, 0.7539, 0.0935], ["As", 0.1071, 0.3729, 0.0503], ["As", 0.399, 0.127, 0.041], ["As", 0.1199, 0.8755, 0.0507], ["As", 0.3882, 0.6318, 0.0417], ["As", 0.5995, 0.3602, 0.0434], ["As", 0.8845, 0.1332, 0.0468], ["As", 0.5974, 0.8614, 0.0465], ["As", 0.8849, 0.629, 0.0465], ["Al", 0.9656, 0.2871, 0.0027], ["In", 0.2814, 0.963, 0.0037], ["Al", 0.9802, 0.7786, 0.0055], ["In", 0.2269, 0.5118, 0.0064], ["Al", 0.5041, 0.2389, 0.9721], ["In", 0.7463, 0.9881, 0.0107], ["Al", 0.4904, 0.7329, 0.9771], ["In", 0.7332, 0.5027, 0.0072], ["Ta", 0.9434, 0.404, 0.9255], ["O", 0.7498, 0.7692, 0.5322], ["O", 0.5841, 0.805, 0.9339], ["O", 0.5948, 0.043, 0.8776], ["O", 0.0729, 0.53, 0.5934], ["O", 0.9397, 0.8693, 0.8922], ["O", 0.8849, 0.381, 0.4917], ["O", 0.6798, 0.3794, 0.7206], ["O", 0.796, 0.5589, 0.5686], ["O", 0.1497, 0.3077, 0.5401], ["O", 0.2971, 0.314, 0.9018], ["Ta", 0.1151, 0.2786, 0.7434], ["Ta", 0.3383, 0.5059, 0.7753], ["O", 0.7934, 0.0579, 0.8504], ["O", 0.5031, 0.1606, 0.5784], ["O", 0.5733, 0.4509, 0.5773], ["O", 0.0026, 0.3357, 0.7103], ["O", 0.0317, 0.2878, 0.952], ["Zr", 0.6392, 0.1079, 0.8164], ["O", 0.78, 0.0063, 0.5315], ["Zr", 0.5814, 0.7525, 0.8088], ["O", 0.0333, 0.9793, 0.8305], ["O", 0.5373, 0.7238, 0.5936], ["O", 0.428, 0.3711, 0.9715], ["O", 0.648, 0.0364, 0.9557], ["O", 0.3935, 0.8553, 0.4938], ["O", 0.5251, 0.9117, 0.6458], ["Zr", 0.8719, 0.9152, 0.8346], ["O", 0.6998, 0.0615, 0.6082], ["O", 0.2627, 0.735, 0.6923], ["Ta", 0.845, 0.0663, 0.6369], ["O", 0.0085, 0.1125, 0.6572], ["O", 0.1548, 0.9077, 0.6362], ["O", 0.2454, 0.5192, 0.5496], ["Zr", 0.3831, 0.7638, 0.5528], ["O", 0.0793, 0.3136, 0.6157], ["O", 0.6914, 0.8901, 0.7993], ["O", 0.6206, 0.2642, 0.9363], ["O", 0.8967, 0.1998, 0.5952], ["O", 0.4603, 0.6116, 0.9384], ["O", 0.9964, 0.5476, 0.9451], ["Ta", 0.0664, 0.9731, 0.773], ["O", 0.9819, 0.7315, 0.5645], ["O", 0.0642, 0.394, 0.881], ["O", 0.162, 0.9616, 0.7185], ["Zr", 0.9281, 0.3102, 0.6514], ["Ta", 0.4732, 0.0283, 0.6781], ["O", 0.8805, 0.0804, 0.9343], ["Ta", 0.1667, 0.755, 0.6454], ["O", 0.9342, 0.5445, 0.7885], ["O", 0.2463, 0.7066, 0.5971], ["O", 0.0644, 0.1319, 0.7591], ["Zr", 0.2708, 0.1326, 0.9127], ["O", 0.4244, 0.1283, 0.9442], ["Ta", 0.1196, 0.6305, 0.5461], ["O", 0.0498, 0.777, 0.9555], ["O", 0.4158, 0.813, 0.7833], ["Zr", 0.167, 0.0624, 0.6635], ["O", 0.6511, 0.8196, 0.714], ["O", 0.6321, 0.6519, 0.9847], ["Zr", 0.0605, 0.6595, 0.7997], ["O", 0.893, 0.7346, 0.8255], ["Ta", 0.674, 0.6682, 0.925], ["O", 0.2478, 0.3916, 0.7397], ["Zr", 0.6426, 0.6146, 0.5577], ["O", 0.5525, 0.012, 0.5166], ["O", 0.898, 0.8994, 0.9907], ["Zr", 0.6006, 0.5255, 0.736], ["O", 0.477, 0.5903, 0.7845], ["O", 0.9089, 0.9336, 0.7661], ["O", 0.4776, 0.0455, 0.802], ["O", 0.4982, 0.2183, 0.69], ["O", 0.2307, 0.6213, 0.7738], ["Ta", 0.1872, 0.3316, 0.8549], ["O", 0.3841, 0.9538, 0.7159], ["Zr", 0.9815, 0.6842, 0.9059], ["Ta", 0.3498, 0.0876, 0.5771], ["O", 0.8649, 0.3866, 0.983], ["O", 0.7667, 0.7197, 0.629], ["O", 0.4918, 0.8413, 0.8564], ["Zr", 0.7438, 0.9445, 0.7346], ["O", 0.0672, 0.1132, 0.5055], ["O", 0.1001, 0.6676, 0.858], ["Zr", 0.9941, 0.9614, 0.9416], ["O", 0.5707, 0.2337, 0.7741], ["O", 0.8165, 0.3183, 0.9014], ["O", 0.4021, 0.8651, 0.9683], ["O", 0.1012, 0.8031, 0.7676], ["Ta", 0.8762, 0.862, 0.5476], ["O", 0.0255, 0.6945, 0.6538], ["Ta", 0.6557, 0.0904, 0.5497], ["O", 0.1831, 0.1736, 0.8586], ["Zr", 0.0524, 0.1843, 0.5664], ["O", 0.6583, 0.2391, 0.8548], ["O", 0.111, 0.3334, 0.7993], ["O", 0.1845, 0.1062, 0.5949], ["O", 0.9112, 0.9567, 0.5953], ["O", 0.1633, 0.0356, 0.9474], ["O", 0.8762, 0.4639, 0.6461], ["O", 0.2467, 0.5142, 0.9403], ["Ta", 0.3873, 0.9403, 0.8263], ["O", 0.2433, 0.9503, 0.7969], ["Ta", 0.6567, 0.3816, 0.8856], ["O", 0.3493, 0.0951, 0.6441], ["O", 0.462, 0.3982, 0.5026], ["O", 0.7101, 0.4558, 0.8348], ["O", 0.8848, 0.5458, 0.876], ["Ta", 0.6474, 0.2202, 0.7242], ["O", 0.3045, 0.4322, 0.8259], ["O", 0.6699, 0.6815, 0.8593], ["O", 0.4417, 0.444, 0.7278], ["O", 0.8184, 0.7129, 0.9323], ["O", 0.2216, 0.7376, 0.5203], ["O", 0.5013, 0.4258, 0.8822], ["Ta", 0.5039, 0.3294, 0.5526], ["O", 0.3504, 0.0004, 0.8825], ["O", 0.6954, 0.6312, 0.7772], ["O", 0.6527, 0.2432, 0.528], ["Zr", 0.2749, 0.8329, 0.7443], ["O", 0.6931, 0.5022, 0.9267], ["O", 0.3542, 0.3185, 0.5767], ["O", 0.4559, 0.6319, 0.525], ["Ta", 0.3935, 0.4676, 0.9274], ["Ta", 0.8104, 0.5832, 0.8238], ["O", 0.9566, 0.8971, 0.4998], ["O", 0.2815, 0.4111, 0.6441], ["O", 0.7958, 0.2017, 0.6728], ["Zr", 0.5101, 0.9608, 0.9233], ["Zr", 0.8988, 0.608, 0.6148], ["O", 0.5823, 0.6108, 0.6845], ["Zr", 0.7309, 0.1351, 0.9096], ["O", 0.7438, 0.116, 0.7611], ["O", 0.642, 0.5813, 0.493], ["Zr", 0.6186, 0.7565, 0.6542], ["O", 0.0532, 0.5668, 0.4997], ["O", 0.8309, 0.9595, 0.6798], ["O", 0.37, 0.9344, 0.5752], ["Zr", 0.3525, 0.3272, 0.6904], ["Ta", 0.2046, 0.4032, 0.5878], ["O", 0.3123, 0.1267, 0.5228], ["O", 0.6178, 0.0521, 0.7059], ["O", 0.224, 0.2076, 0.7022]]}, "definitions": "The barrier for holes is the channel's valence edge less the insulator's, and that for electrons is the insulator's conduction edge less the channel's. By our own rule, the glass's valence edge passes over one filled level for every 20 anions, which in oxides usually puts it 0.2 to 0.7 eV under the highest, and with nitrogen can put it further. Its conduction edge passes over up to as many empty levels that are spread over fewer than ten atoms.", "run_times": ["r²SCAN and HSE06 on the channel's crystal in our DFT code (8 atoms): 322 s on 16 vCPUs (Intel Xeon).", "melt, quench and vibrations of the glass with PET-MAD, 6 runs (104 atoms): 978 to 2,252 s each on 4 vCPUs (AMD EPYC, Intel Xeon).", "r²SCAN relaxation of the glass in our DFT code, 6 runs (104 atoms): 138 to 628 s each on 16 vCPUs (AMD EPYC, Intel Xeon).", "levels of the glass in our DFT code, once with HSE06 and twice with dielectric-dependent PBE0, 6 runs (104 atoms): 210 to 450 s each on 16 vCPUs (AMD EPYC).", "melt and quench of the insulator on the channel with PET-MAD, 10 runs (230 atoms): 638 to 1,238 s each on 16 vCPUs (AMD EPYC, Intel Xeon).", "r²SCAN relaxation of the stack in our DFT code, 10 runs (230 atoms): 170 to 600 s each on 16 vCPUs (AMD EPYC, Intel Xeon)."]}